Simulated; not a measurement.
{"formula": "Sc11Mg9Zn4", "space_group": "Cmmm", "property": "magnetic ground state among collinear orders", "method": {"name": "r²SCAN", "program": "dft", "known_error": "On metals with no moment on V to Ni or in an f shell in our tests, it told rightly whether a magnet has a net moment or is an antiferromagnet in 4 of 7, gave moments to 7 of 18 that have no magnetic order, and made weak magnets' moments several times too large. Its competing phases and elements may have used any of our builds. Put on one zero, their energies agreed within 0.13 meV per atom in nine of ten, but about one magnetic run in fifty ended in another state."}, "notes": ["The moments are spins alone, and a site's is that within a sphere whose radius is about 0.4 of its atom's shortest bond.", "A label such as Sc1 counts that element's sites, in the structure's order."], "caution": "Some of these results are doubtful; see the notes after them.", "structure": {"cell": {"a": 14.075, "b": 21.165, "c": 3.51}, "sites": [["Sc", "2a", 0, 0, 0], ["Sc", "4g", 0.2953, 0, 0], ["Sc", "4i", 0, 0.1577, 0], ["Sc", "4i", 0, 0.3634, 0], ["Sc", "8p", 0.2449, 0.1702, 0], ["Mg", "2c", 0.5, 0, 0.5], ["Mg", "8q", 0.1106, 0.2575, 0.5], ["Mg", "8q", 0.1401, 0.0746, 0.5], ["Zn", "8q", 0.1456, 0.4026, 0.5]], "relaxed_in": "r²SCAN", "starting_structure": "a calculated one from the Alexandria database"}, "values": {"magnetic_order": "ferromagnetic", "kind_of_order_is_decided_in_this_method": false, "net_moment_μB_per_formula_unit": 0.09, "magnetisation_T": 0.002, "site_moments_μB": {"Sc1": 0.29, "Sc2": 0.03, "Sc3": -0.07, "Sc5": -0.03}, "spin_polarisation_at_fermi_level_percent": -7, "list_of_orders": [{"order": "parallel spins", "energy_meV_per_magnetic_atom": 0}, {"order": "spins opposed in none of the Sc1–Sc1 pairs at 3.51 Å and all at 12.71 Å", "energy_meV_per_magnetic_atom": 0.9}, {"order": "spins opposed in none of the Sc1–Sc1 pairs at 3.51 Å and half at 12.71 Å", "energy_meV_per_magnetic_atom": 1.7}, {"order": "spins opposed in half of the Sc1–Sc1 pairs at 3.51 Å and none at 12.71 Å", "energy_meV_per_magnetic_atom": 13.2}]}, "ground_state": {"method": "r²SCAN", "program": "dft", "energy_above_hull_meV_per_atom": 19}, "notes_on_the_results": {"notes": ["By their coarse meshes of k-points, the list's energies can be several meV off.", "The polarisation is averaged over about 0.1 eV, and is negative since it favours the minority spin.", "The magnetic order is undecided, since the lowest states are too close to rank with confidence. The values are for one of them. DFT often gives a metal weak moments that the real one lacks, so this one's may not be real.", "This is the lowest state found from nine collinear starts. The list's distances and energies, per magnetic atom, are from rougher runs with fewer k-points, on the structure relaxed from parallel spins. With the full k-points, and relaxed only where that promised a gain, the best other state (spins opposed in none of the pairs at 3.51 Å and half at 12.71 Å) lies 1.4 meV per magnetic atom higher. The list leaves out further states, from +14.8 up. The atoms that count as magnetic here are 1/11 of the Sc."]}}